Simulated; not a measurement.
{"formula": "Ce2NCl2F", "space_group": "Ibam", "property": "effective masses", "method": {"name": "r²SCAN+U without spin–orbit coupling or phonons, as the bare bands' conductivity masses, averaged over each edge's carriers at 300 K", "program": "The DFT code and BoltzTraP2 26.3.1"}, "notes": ["A carrier's mass is the harmonic mean over directions.", "The distance to the next band is the least at one k-point, among the states within 0.1 eV of the edge.", "The moments are held in their order, which a real crystal may have lost at 300 K. Another order, even of nearly the same energy, can halve or double a heavy mass.", "Values are capped at 50 mₑ. A heavier mass is only rough, and the interpolation's noise can make it far too light.", "These masses can depend strongly on the U, and with the same U two codes differed by a quarter in one of our tests. Real carriers in such a crystal may hop as small polarons, which are left out.", "The remaining notes are on the crystal's structure and ground state.", "In our tests on UO₂, CeO₂ and CeF₃, the gap in r²SCAN+U was about 1 to 3 eV too narrow (against the measured gaps in Chen and Kaltsoyannis, J. Phys. Chem. C 126, 11426, 2022; Lukens et al., Chemical Science, 2023; and Itoh et al., Journal of Luminescence, 2009).", "r²SCAN+U can choose the wrong magnetic order, or give one to a crystal that really has none."], "caution": "Some of these results are doubtful; see the notes after them.", "structure": {"cell": {"a": 5.887, "b": 13.796, "c": 5.86}, "sites": [["Ce", "8j", 0.2154, 0.0904, 0], ["N", "4a", 0, 0, 0.25], ["Cl", "8j", 0.2261, 0.3168, 0], ["F", "4b", 0.5, 0, 0.25]], "relaxed_in": "r²SCAN+U (U = 1 eV on Ce)", "starting_structure": "a calculated one, made by putting other elements into a structure from the Materials Project or the Crystallography Open Database and relaxing it with the learned potential PET-OMat"}, "values": {"electron_mass_mₑ": 1.3, "electron_masses_by_direction_mₑ": {"along a": 0.95, "along c": 0.96, "along b": 6.5}, "electron_density_of_states_mass_mₑ": 1.3, "effective_density_of_conduction_states_at_300_K_per_cm3": 3.9e+19, "distance_to_the_next_conduction_band_of_its_spin_eV": 0.19, "hole_mass_mₑ": "over 50", "hole_masses_by_direction_mₑ": {"along c": 47, "along a": "over 50", "along b": "over 50"}, "hole_density_of_states_mass_mₑ": 24, "effective_density_of_valence_states_at_300_K_per_cm3": 2.9e+21, "distance_to_the_next_valence_band_of_its_spin_eV": 0.0}, "ground_state": {"method": "r²SCAN+U", "program": "dft", "energy_above_hull_meV_per_atom": 0, "magnetic_order": "antiferromagnetic", "kind_of_order_is_decided_in_this_method": false}, "notes_on_the_results": {"notes": ["Holes: 47.1 mₑ along c, 110 along a and over 6400 along b, with a harmonic mean of 97. Their density-of-states mass, with all bands and valleys, is 24.0 mₑ. At the edge's own wavevector, the next band of its spin lies 0.04 eV lower. Among the states within 0.1 eV of the edge, that vertical distance falls to zero.", "The gap of these bands, 1.39 eV, is well under HSE06's, 3.12, so their edges may be other states than the real ones, or have other shapes.", "The conduction band may be cerium's 4f, which r²SCAN misplaces.", "The magnetic cell is twice as large as the crystal's primitive cell. That folds the bands, so the next band can be the same one, brought from another wavevector.", "The remaining notes are on the crystal's structure and ground state.", "The magnetic order is undecided, since the lowest states are too close to rank with confidence."], "on_the_method": {"known_error": "We have no test on magnets or on bands as narrow as its holes', whose masses depend strongly on the functional and the U, and whose real carriers often hop as small polarons."}}, "run_times": {"this_property": ["r²SCAN+U single point with band energies, 6 runs (24 atoms, 80 k-points, spin-polarised): from 2.4 min to 5.2 min (both of those: bands at 320 k-points) on 16 vCPUs, summing to 20 min.", "BoltzTraP2, band interpolation and Boltzmann transport (24 atoms, 14 bands, 145 irreducible k-points): 4 s on 4 vCPUs (AMD EPYC).", "Together these used 5.4 vCPU-hours."]}}